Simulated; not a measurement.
{"formula": "EuPdSb", "space_group": "Pnma", "property": "orbital make-up of the electronic states", "method": {"name": "r²SCAN, with Löwdin's projections of the states", "program": "our DFT code", "known_error": "In our tests on 61 crystals, our DFT code and VASP agreed within 0.05 eV on a centre and 1 point on a share nine times in ten, but another choice of orbitals often changes a share by 10 to 60% of itself, and typically moves a centre by 0.1 eV, or by 0.3 for an early metal's d and 0.7 for a metal's p."}, "notes": ["Our DFT code projects the states on free atoms' orbitals, made orthogonal by Löwdin's method, and our own script averages over energy, so counts and shares are approximate.", "A shell's centre is the mean energy of the middle 80% of its filled states, over all its element's atoms, and its marks are the means around their 10% and 90% points. Its count includes its share of the bonds, so a formally empty shell has one too.", "Energies are from the Fermi level, and states are counted down to −12 eV, or −17 for Eu 5d, Sb 5s and Sb 5p. A shell may have gaps between its marks, so its centre is a mean and needn't be a level. Weight in a distant band can pull a mark far out, and the centre too.", "Densities of states are of both spins, and are converged to about 5%, except beside narrow peaks and in dips. Those at the Fermi level are averaged over about 0.1 eV, so beside a steep edge they take in its tail.", "The rest of the states lies in shells that aren't named, such as most elements' outer s, or in no orbital, as between the atoms. Most metals' empty p shells aren't projected on, so their neighbours' counts and shares take in part of that weight.", "The d shell of Eu is wide enough to take in part of the neighbours' states, so its weight in the filled states and at the Fermi level can be too high.", "These states are calculated without spin–orbit coupling, which would split Eu 4f and Sb 5p.", "The remaining notes are on the crystal's structure and ground state.", "r²SCAN can make the volume of a compound of divalent Eu 5% too small.", "A non-collinear magnetic order, of which none was calculated, may be lower.", "r²SCAN puts europium's filled 4f states too high, which often closes a gap.", "r²SCAN can choose the wrong magnetic order in a metal."], "caution": "The crystal's structure or ground state is in some doubt; see the notes after the results.", "values": {"filled_shells": {"Eu 5d": {"electrons_per_atom": 1.7, "centre_eV": null, "lower_mark_eV": null, "upper_mark_eV": -0.4}, "Eu 4f": {"electrons_per_atom": 6.8, "centre_eV": -0.33, "lower_mark_eV": -0.5, "upper_mark_eV": -0.2}, "Pd 4d": {"electrons_per_atom": 9.3, "centre_eV": -2.91, "lower_mark_eV": -4.1, "upper_mark_eV": -1.5}, "Sb 5s": {"electrons_per_atom": 1.4, "centre_eV": -9.63, "lower_mark_eV": -10.1, "upper_mark_eV": -6.1}, "Sb 5p": {"electrons_per_atom": 3.5, "centre_eV": -2.79, "lower_mark_eV": -4.6, "upper_mark_eV": -0.6}}, "states_at_the_fermi_level_per_eV_per_atom": 0.82, "mean_states_per_eV_per_atom_in_ranges_from_the_fermi_level": {"−1.5 to 0 eV": 2.14, "−0.3 to 0 eV": 3.62, "0 to 0.3 eV": 0.54, "0 to 1.5 eV": 0.3}, "shares_at_the_fermi_level_percent": {"Eu 4f": 50, "Sb 5p": 20, "Eu 5d": 13, "Pd 4d": 13, "Sb 5s": 1, "the rest": 3}, "states_at_the_fermi_level_per_eV_per_atom_of_its_element": {"Eu 5d": 0.33, "Eu 4f": 1.24, "Pd 4d": 0.32, "Sb 5s": 0.026, "Sb 5p": 0.48}}, "structure": {"cell": {"a": 7.625, "b": 4.701, "c": 7.959}, "sites": [["Eu", "4c", 0.0069, 0.25, 0.2031], ["Pd", "4c", 0.3144, 0.25, 0.9198], ["Sb", "4c", 0.198, 0.25, 0.5929]], "relaxed_in": "r²SCAN", "starting_structure": "a calculated one from the Materials Project"}, "ground_state": {"method": "r²SCAN", "program": "our DFT code", "energy_above_hull_meV_per_atom": 0, "magnetic_order": "antiferromagnetic"}, "notes_on_the_results": {"notes": ["Part of Eu 5d lies far down, among the s bands, which pull its lower mark down to −8.7 eV, and can pull its centre too, which comes out at −2.89 eV, so neither is given as a value.", "Within 1.5 eV of the Fermi level the density of states, per eV and atom and averaged over about 0.1 eV, is highest (7.25) at −0.30 eV. It stays above half of that from −0.47 to −0.18 eV. Within 1.5 eV of the Fermi level it is lowest (0.085) at +1.05 eV.", "The remaining notes are on the crystal's structure and ground state.", "Learned potentials relaxed some other structures of this formula and put them higher, and DFT didn't calculate them, so one may still be lower.", "Spin–orbit coupling takes the ground state's density of states at the Fermi level from 0.82 to 1.33 per eV per atom. So large a change may come from a sharp peak, and is then unreliable."]}, "run_times": {"this_property": ["Our DFT code, r²SCAN single point with density of states (24 atoms, 100 k-points, 567-point k-mesh for the density of states, spin-polarised): 4.3 min on 16 vCPUs (AMD EPYC)."]}}